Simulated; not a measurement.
{"formula": "Rb3Sr3IO8", "space_group": "R-3m", "property": "effective masses", "method": {"name": "r²SCAN without spin–orbit coupling or phonons, as the bare bands' conductivity masses, averaged over each edge's carriers at 300 K", "program": "The DFT code and BoltzTraP2 26.3.1"}, "notes": ["A carrier's mass is the harmonic mean over directions.", "The distance to the next band is the least at one k-point, among the states within 0.1 eV of the edge."], "caution": "Some of these results are doubtful; see the notes after them.", "values": {"electron_mass_mₑ": 0.53, "electron_masses_by_direction_mₑ": {"in the ab plane": 0.52, "along c": 0.57}, "electron_density_of_states_mass_mₑ": 0.52, "effective_density_of_conduction_states_at_300_K_per_cm3": 9.5e+18, "conduction_bottom_at": "Γ", "distance_to_the_next_conduction_band_eV": 3.04, "hole_mass_mₑ": 2.1, "hole_masses_by_direction_mₑ": {"in the ab plane": 1.9, "along c": 2.6}, "hole_density_of_states_mass_mₑ": 3.5, "effective_density_of_valence_states_at_300_K_per_cm3": 1.6e+20, "valence_top_at": "Γ", "distance_to_the_next_valence_band_eV": 0.0}, "structure": {"cell": {"a": 7.267, "c": 19.606}, "sites": [["Rb", "9d", 0.5, 0, 0.5], ["Sr", "9e", 0.5, 0, 0], ["I", "3a", 0, 0, 0], ["O", "6c", 0, 0, 0.2718], ["O", "18h", 0.1253, 0.8747, 0.0549]], "relaxed_in": "r²SCAN", "starting_structure": "a calculated one from the Alexandria database"}, "ground_state": {"method": "r²SCAN", "program": "dft", "energy_above_hull_meV_per_atom": 49, "magnetic_order": "none"}, "notes_on_the_results": {"notes": ["Two bands meet at the valence top, to within 5 meV.", "The gap of these bands, 0.80 eV, is well under HSE06's with spin–orbit coupling, 1.79, so their edges may be other states than the real ones, or have other shapes.", "The remaining notes are on the crystal's structure and ground state.", "At its size, the gap in r²SCAN is typically 20 to 40% too narrow, by our tests, and can be under half the real one."], "on_the_method": {"known_error": "These bands' gap is far from HSE06's, which our tests don't cover, and a light band's mass can then be off by a factor of two or more."}}, "run_times": {"this_property": ["r²SCAN single point with band energies (15 atoms, 108 k-points, bands at 32 k-points): 18 s on 4 vCPUs (Intel Xeon).", "r²SCAN single point with band energies, 4 runs (15 atoms, 108 k-points): from 13 s (bands at 110 k-points) to 23 s (bands at 175 k-points) on 16 vCPUs (Intel Xeon), summing to 71 s.", "BoltzTraP2, band interpolation and Boltzmann transport (15 atoms, 4 bands, 293 irreducible k-points): 4 s on 4 vCPUs (Intel Xeon).", "Together these used 20 vCPU-minutes."]}}